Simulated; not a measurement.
{"formula": "C24H18N6", "space_group": "P-1", "property": "refractive index and optical absorption", "method": {"name": "r²SCAN+rVV10 by independent particles, moved to HSE06's gap, without excitons, local fields, phonons or spin–orbit coupling", "program": "dft", "known_error": "In our tests on three crystals of molecules or rare-gas atoms the refractive index was 6 to 9% too high, partly because their relaxed cells are denser than the measured ones."}, "notes": ["The onsets rest on HSE06's gap, which is too narrow in such crystals, and leave out excitons, which lower a real edge and so take back much of that error, or reverse it. In our two tests, that gap lay 0.3 and 0.4 eV above the measured edge of absorption."], "caution": "Some of these results are doubtful; see the notes after them.", "values": {"refractive_index_at_long_wavelengths": 2.66, "electronic_permittivity": 7.42, "refractive_index_at_589_nm": 2.39, "refractive_index_at_589_nm_by_polarisation": {"at 16° from a": 0.95, "at 36° from c": 2.05, "at 38° from b": 4.17}, "birefringence_at_long_wavelengths": 1.455, "birefringence_at_589_nm": 3.217, "abbe_number": null, "onset_of_direct_absorption_at_1_per_μm_eV": 0.53, "onset_above_band_gap_eV": 0.04, "onset_of_direct_absorption_at_10_per_μm_eV": 0.62, "direct_absorption_at_589_nm_per_μm": 0.53, "efficiency_of_an_ideal_solar_cell_0.5_μm_thick_by_direct_absorption_percent": 13.3}, "structure": {"cell": {"a": 6.697, "b": 8.496, "c": 9.448, "alpha": 70.18, "beta": 71.23, "gamma": 68.5}, "sites": [["C", "2i", 0.0206, 0.2536, 0.368], ["C", "2i", 0.0447, 0.4147, 0.2744], ["C", "2i", 0.0712, 0.9627, 0.4389], ["C", "2i", 0.1306, 0.0977, 0.3138], ["C", "2i", 0.1751, 0.4204, 0.126], ["C", "2i", 0.215, 0.0461, 0.8017], ["C", "2i", 0.2612, 0.108, 0.1635], ["C", "2i", 0.281, 0.2691, 0.0706], ["C", "2i", 0.3584, 0.0257, 0.6473], ["C", "2i", 0.4139, 0.1624, 0.5343], ["C", "2i", 0.4464, 0.8557, 0.6138], ["C", "2i", 0.4723, 0.5646, 0.704], ["H", "2i", 0.0351, 0.4679, 0.6839], ["H", "2i", 0.0472, 0.0491, 0.8096], ["H", "2i", 0.2195, 0.7001, 0.4232], ["H", "2i", 0.1962, 0.5447, 0.0504], ["H", "2i", 0.2091, 0.1666, 0.8223], ["H", "2i", 0.2748, 0.9353, 0.8932], ["H", "2i", 0.3458, -0.0098, 0.1225], ["H", "2i", 0.3575, 0.2908, 0.5564], ["H", "2i", 0.3808, 0.281, 0.9539], ["N", "2i", 0.0992, 0.7866, 0.4816], ["N", "2i", 0.3939, 0.7216, 0.7245], ["N", "2i", 0.4676, 0.582, 0.3003]], "relaxed_in": "r²SCAN+rVV10", "starting_structure": "a measured one from the Crystallography Open Database"}, "ground_state": {"method": "r²SCAN+rVV10", "program": "dft", "energy_above_hull_meV_per_atom": 233, "magnetic_order": "none"}, "notes_on_the_results": {"notes": ["Every transition is moved up by 0.29 eV, which makes the least direct gap 0.53 eV, as in HSE06. The band gap in HSE06 is 0.49 eV, and without phonons nothing is absorbed between the two.", "The transition across r²SCAN+rVV10's least direct gap, at Γ, is weak: its Kane energy 2|p|²/m is 0.31 eV, as a mean over polarisations. The first transition at that point whose mean Kane energy is 1 eV or more lies 1.69 eV higher. But absorption is strong just above that gap, so the transition across the least direct gap doesn't describe the edge.", "Some polarisation reaches 1 per μm at 0.53 eV, and each has done so by 2.95 eV. But they don't all reach it at once until 3.88 eV.", "Up to 8 eV, the mean ε₂, smoothed by 0.1 eV, has 9 peaks, of which the lowest in energy and the most prominent are 8.4 at 0.6 eV, 7.2 at 2.4 eV, 5.3 at 4.0 eV and 3.2 at 5.6 eV.", "Light of 589 nm lies above the direct gap, so the index there is the real part of a complex one, which we haven't tested and which can change fast with the wavelength. The mean index doesn't rise from 656 nm to 486, where it is 1.98 and 1.79, so it has no Abbe number.", "The mean indices, the absorption, its onsets and the efficiency are from n and k averaged over the three principal polarisations, whose permittivities are the eigenvalues of the complex tensor. The electronic permittivity is the mean of those eigenvalues in the static limit, and so needn't be the mean index squared. At 589 nm the three polarisations have indices of 0.95, 2.05 and 4.17, and coefficients 4πk/λ of 0.13, 0.32 and 1.1 per μm. The onsets that are given for single polarisations are for linear ones, which needn't be these. Where the polarisations differ much, a real film or powder can be far from their mean, depending on its grains' size and orientation.", "Sunlight (AM1.5G) offers 66.8 mA/cm² above the band gap of 0.49 eV, of which a film 500 nm thick on a mirror, with no reflection at its front, absorbs 61.6. With only the radiative loss of a perfect absorber with that gap, a film's efficiency would be 13.3%. That is as uncertain as the absorption near the edge.", "The shift exceeds the gap that it corrects, so the strength of the absorption near the edge is uncertain. Local fields, which are strong in a molecule or a molecular ion, would lower the index most along its bonds, and can halve the birefringence.", "The remaining notes are on the crystal's structure and ground state.", "Its volume ends 6% smaller than in the measured structure from which it began. The calculation leaves out thermal and zero-point expansion.", "In r²SCAN+rVV10, a gap as narrow as this crystal's is often half the real one, or less."]}, "run_times": {"this_property": ["HSE06 single point with band energies, 2 runs (48 atoms, 36 k-points): 24 s (bands at 6 k-points) and 45 s (bands at 7 k-points) on 32 vCPUs (Intel Xeon).", "r²SCAN+rVV10 single point with independent-particle optics (48 atoms, 90 k-points, 186 bands, k·p interpolation between the k-points): 50 s on 16 vCPUs (AMD EPYC).", "r²SCAN+rVV10 single point with independent-particle optics (48 atoms, 90 k-points, 1 k-point for the optics, 53 empty bands): 28 s on 16 vCPUs (AMD EPYC).", "Together these used 58 vCPU-minutes."]}}